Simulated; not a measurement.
{"formula": "Fe2AlSi", "space_group": "P4/mmm", "property": "relaxed structure and formation energy", "method": {"name": "r²SCAN", "program": "dft", "known_error": "On magnetic metals in our tests, it missed measured formation enthalpies by 0.08 eV per atom and volumes by 2% on average. Its competing phases and elements may have used one too. Put on one zero, their energies agreed within 0.13 meV per atom in nine of ten, but about one magnetic run in fifty ended in another state."}, "notes": ["A learned potential took the relaxation's first steps, and DFT finished it. No distortion of lower symmetry was looked for, except any that an order of spins or orbitals brings, so the crystal may be unstable against one.", "The hull is built from a list of measured and predicted phases of these elements, in the same method. Most of those were relaxed by a learned potential and then loosely by DFT, which in a few left the potential's cell as it was.", "In our tests the cohesive energies of 22 transition metals missed by 0.4 eV per atom on average, and a compound carries its elements' errors in proportion.", "The states at the Fermi level are averaged over about 0.1 eV.", "The formation energy is relative to ferromagnetic bcc Fe, fcc Al and diamond Si.", "r²SCAN puts the magnetic metals Cr, Fe and Co too low in energy beside many of their compounds, so one that has been made can seem unstable, most of all where that element is among its competing phases. In our tests, the formation energies of CoSb, Co₂P, Zr₂Co, HfCo₂, FeGe, FeSi and Cr₃Si lay about 0.1 to 0.2 eV per atom above measured ones, but those of Pt's alloys with Cr or Fe (CrPt₃, FePt, FePt₃ and Fe₃Pt) lay about as far below."], "caution": "Some of these results are doubtful; see the notes after them.", "structure": {"cell": {"a": 2.779, "c": 5.578}, "sites": [["Fe", "2g", 0, 0, 0.2659], ["Al", "1c", 0.5, 0.5, 0], ["Si", "1d", 0.5, 0.5, 0.5]], "relaxed_in": "r²SCAN", "before_relaxation": {"source": "a calculated one from the Alexandria database", "space_group": "P4/mmm", "cell": {"a": 2.805, "c": 5.633}, "sites": [["Fe", "2g", 0, 0, 0.2658], ["Al", "1c", 0.5, 0.5, 0], ["Si", "1d", 0.5, 0.5, 0.5]]}}, "values": {"formation_energy_eV_per_atom": -0.251, "energy_above_hull_meV_per_atom": 28, "cohesive_energy_eV_per_atom": 4.65, "band_gap_eV": 0.0, "states_at_fermi_level_per_eV_per_atom": 0.65, "unenhanced_sommerfeld_coefficient_mJ_per_K2_per_mol_of_atoms": 1.54, "density_g_per_cm3": 6.43, "volume_Å3_per_atom": 10.77, "magnetic_order": "ferromagnetic", "kind_of_order_is_decided_in_this_method": false, "net_moment_μB_per_formula_unit": 0.39, "dimensions_of_bonding": 3, "is_polar": false, "nearest_neighbours_Å": {"Fe–Si": 2.36, "Fe–Al": 2.46}, "neighbours": {"Fe": "4 Si at 2.36 Å, 4 Al at 2.46 Å and 5 Fe (1 at 2.61 and 4 at 2.78 Å)", "Al": "8 Fe at 2.46 Å, 4 Al at 2.78 Å and 2 Si at 2.79 Å", "Si": "8 Fe at 2.36 Å, 4 Si at 2.78 Å and 2 Al at 2.79 Å"}, "lowest_mixture_of_other_formulas": [{"formula": "Fe6AlSi5", "space_group": "Immm", "share_of_atoms": 0.6, "formation_energy_eV_per_atom": -0.302, "structure_is_by_analogy": true}, {"formula": "Fe3Al4", "space_group": "C2/m", "share_of_atoms": 0.28, "formation_energy_eV_per_atom": -0.251, "structure_is_by_analogy": true}, {"formula": "Fe2Al", "space_group": "P-3m1", "share_of_atoms": 0.12, "formation_energy_eV_per_atom": -0.227, "structure_is_from": "Alexandria"}], "energy_above_that_mixture_meV_per_atom": 28}, "notes_on_the_results": {"notes": ["Another structure of this formula, one from OQMD in space group Pm-3m, lies 1 meV per atom above the crystal, which counts as a tie, and has nearly the same volume.", "The magnetic order is undecided, since the lowest states are too close to rank with confidence. DFT often gives a metal weak moments that the real one lacks, so this one's may not be real."]}, "run_times": {"relaxation_and_ground_state": ["The learned potential PET-OMat, first guess at the structure, which DFT may not use (4 atoms): 8 s on 4 vCPUs (AMD EPYC).", "r²SCAN single point, 22 runs: from 6 s (4 atoms, 192 k-points, spin-polarised) to 17 s (8 atoms, 500 k-points, spin-polarised, light settings) on 4 vCPUs (AMD EPYC), summing to 3.6 min.", "r²SCAN single point (8 atoms, 2,312 k-points, spin-polarised): 10 s on 16 vCPUs (AMD EPYC).", "r²SCAN relaxation, 3 runs (4 atoms): from 8 s (968 k-points, 4 steps) to 17 s (810 k-points, spin-polarised, 8 steps) on 4 vCPUs (AMD EPYC), summing to 39 s.", "r²SCAN relaxation, 7 runs: from 8 s (8 atoms, 400 k-points, spin-polarised, 8 steps) to 16 s (4 atoms, 4,624 k-points, spin-polarised, 4 steps) on 16 vCPUs (AMD EPYC), summing to 83 s.", "r²SCAN single point with band energies (4 atoms, 4,624 k-points, bands at 423 k-points, spin-polarised): 13 s on 16 vCPUs (AMD EPYC).", "Together these used 46 vCPU-minutes."]}}